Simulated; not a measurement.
{"formula": "TiV2PdN", "space_group": "P4/mmm", "property": "orbital make-up of the electronic states", "method": {"name": "r²SCAN, with Löwdin's projections of the states", "program": "our DFT code", "known_error": "In our tests on 61 crystals, our DFT code and VASP agreed within 0.05 eV on a centre and 1 point on a share nine times in ten, but another choice of orbitals often changes a share by 10 to 60% of itself, and typically moves a centre by 0.1 eV, or by 0.3 for an early metal's d and 0.7 for a metal's p."}, "notes": ["Our DFT code projects the states on free atoms' orbitals, made orthogonal by Löwdin's method, and our own script averages over energy, so counts and shares are approximate.", "A shell's centre is the mean energy of the middle 80% of its filled states, over all its element's atoms, and its marks are the means around their 10% and 90% points. Its count includes its share of the bonds, so a formally empty shell has one too.", "What a shell has below the lowest energy that is counted, as in the 2s bands of N, O and F, is left out, so its count can be short.", "Energies are from the Fermi level, and states are counted down to −12 eV. A shell may have gaps between its marks, so its centre is a mean and needn't be a level. Weight in a distant band can pull a mark far out, and the centre too.", "Densities of states are of both spins, and are converged to about 5%, except beside narrow peaks and in dips. Those at the Fermi level are averaged over about 0.1 eV, so beside a steep edge they take in its tail.", "The rest of the states lies in shells that aren't named, such as most elements' outer s, or in no orbital, as between the atoms. Most metals' empty p shells aren't projected on, so their neighbours' counts and shares take in part of that weight.", "The remaining notes are on the crystal's structure and ground state.", "r²SCAN can give a metal moments that are too large, or that the real one lacks, and can choose the wrong order."], "caution": "The crystal's structure or ground state is in some doubt; see the notes after the results.", "values": {"filled_shells": {"Ti 3d": {"electrons_per_atom": 2.7, "centre_eV": -2.15, "lower_mark_eV": -5.6, "upper_mark_eV": -0.4}, "V 3d": {"electrons_per_atom": 3.7, "centre_eV": -1.77, "lower_mark_eV": -5.4, "upper_mark_eV": -0.4}, "Pd 4d": {"electrons_per_atom": 9.2, "centre_eV": -3.48, "lower_mark_eV": -4.3, "upper_mark_eV": -2.1}, "N 2p": {"electrons_per_atom": 4.2, "centre_eV": -5.74, "lower_mark_eV": -7.0, "upper_mark_eV": -3.8}}, "states_at_the_fermi_level_per_eV_per_atom": 0.39, "mean_states_per_eV_per_atom_in_ranges_from_the_fermi_level": {"−1.5 to 0 eV": 1.03, "−0.3 to 0 eV": 0.62, "0 to 0.3 eV": 0.29, "0 to 1.5 eV": 0.78}, "shares_at_the_fermi_level_percent": {"V 3d": 59, "Ti 3d": 17, "Pd 4d": 8, "N 2p": 1, "the rest": 15}, "states_at_the_fermi_level_per_eV_per_atom_of_its_element": {"Ti 3d": 0.34, "V 3d": 0.58, "Pd 4d": 0.16, "N 2p": 0.02}}, "structure": {"cell": {"a": 3.936, "c": 4.138}, "sites": [["Ti", "1a", 0, 0, 0], ["V", "2e", 0, 0.5, 0.5], ["Pd", "1c", 0.5, 0.5, 0], ["N", "1b", 0, 0, 0.5]], "relaxed_in": "r²SCAN", "starting_structure": "a calculated one from the Alexandria database"}, "ground_state": {"method": "r²SCAN", "program": "our DFT code", "energy_above_hull_meV_per_atom": 37, "magnetic_order": "antiferromagnetic"}, "notes_on_the_results": {"notes": ["Within 1.5 eV of the Fermi level the density of states, per eV and atom and averaged over about 0.1 eV, is highest (1.42) at +1.35 eV. Within 1.5 eV of the Fermi level it is lowest (0.26) at +0.15 eV.", "The remaining notes are on the crystal's structure and ground state.", "In its magnetic order, a distortion shifts atoms by up to 0.02 Å, which is averaged out in the structure that is given."]}, "run_times": {"this_property": ["Our DFT code, r²SCAN single point with density of states (20 atoms, 225 k-points, 1,296-point k-mesh for the density of states, spin-polarised): 43 s on 16 vCPUs (AMD EPYC)."]}}